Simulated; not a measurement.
{"formula": "La6O8Se", "space_group": "R-3", "property": "elastic stiffness", "method": {"name": "r²SCAN, from the stresses under strains of about 1% with the atoms relaxed, at 0 K", "program": "dft", "known_error": "In our tests of r²SCAN on semiconductors and insulators without moments, the bulk modulus was typically 6% from the measured one (167 crystals), and the shear modulus 4%, mostly too high (57)."}, "notes": ["The constants are the independent ones, in Voigt's notation, with x along a and y in the plane of a and b.", "The first three moduli are a polycrystal's, as Hill's means of Reuss's and Voigt's bounds, and they give the sound speeds and the Debye temperature. The hydrostatic bulk modulus is a single crystal's, in the limit of zero pressure. The minimum conductivity is Cahill's estimate of what vibrations alone would carry in the same solid fully disordered, at high temperature, and isn't the crystal's.", "An elastically stable crystal can still have unstable vibrations.", "The remaining notes are on the crystal's structure and ground state.", "The gap in r²SCAN is typically 20 to 30% too narrow, by our tests."], "values": {"bulk_modulus_GPa": 56.9, "shear_modulus_GPa": 42.9, "young_modulus_GPa": 103, "poisson_ratio": 0.2, "elastically_stable": true, "elastic_constants_GPa": {"C11": 145, "C12": 51.1, "C13": 22.9, "C33": 71.0, "C44": 45.7, "C14": 4.4, "C15": 12.6}, "density_g_per_cm3": 6.3, "hydrostatic_bulk_modulus_GPa": 52.2, "bulk_modulus_bounds_GPa": [52.2, 61.6], "shear_modulus_bounds_GPa": [40.6, 45.2], "universal_anisotropy_index": 0.75, "bulk_over_shear_modulus": 1.33, "young_moduli_along_x_y_z_GPa": [116, 116, 65.6], "linear_compressibilities_along_x_y_z_per_TPa": [3.74, 3.74, 11.7], "longitudinal_sound_speed_km_per_s": 4.25, "transverse_sound_speed_km_per_s": 2.61, "mean_sound_speed_km_per_s": 2.88, "debye_temperature_K": 325, "minimum_lattice_thermal_conductivity_W_per_m_K": 0.76}, "structure": {"cell": {"a": 6.942, "c": 19.71}, "sites": [["La", "18f", 0.0095, 0.3195, 0.2445], ["O", "6c", 0, 0, 0.3167], ["O", "18f", 0.0057, 0.3471, 0.7885], ["Se", "3a", 0, 0, 0]], "relaxed_in": "r²SCAN", "starting_structure": "a calculated one from the Alexandria database"}, "ground_state": {"method": "r²SCAN", "program": "dft", "energy_above_hull_meV_per_atom": 78, "magnetic_order": "none"}, "run_times": {"this_property": ["r²SCAN relaxation in a fixed cell for the elastic constants, 5 runs (15 atoms, 81 k-points): from 10 s (4 steps) to 30 s (5 steps) on 16 vCPUs (AMD EPYC), summing to 2.0 min."]}}